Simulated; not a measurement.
{"formula": "Ta4GeC2", "space_group": "Cmcm", "property": "relaxed structure and formation energy", "method": {"name": "r²SCAN", "program": "dft", "known_error": "On alloys and other crystals with few anions or none in our tests, it missed measured formation enthalpies by 0.05 eV per atom and volumes by 1.5% on average. Its competing phases and elements may have used any of our builds. Put on one zero, their energies agreed within 0.13 meV per atom in nine of ten, but about one magnetic run in fifty ended in another state."}, "notes": ["A learned potential took the relaxation's first steps, and DFT finished it. No distortion of lower symmetry was looked for, except any that an order of spins or orbitals brings, so the crystal may be unstable against one.", "The values with spin–orbit coupling rest on a further run, with no atom moved. All the others leave it out.", "The hull is built from a list of measured and predicted phases of these elements, in the same method. Most of those were relaxed by a learned potential and then loosely by DFT, which in a few left the potential's cell as it was.", "In our tests the cohesive energies of 22 transition metals missed by 0.4 eV per atom on average, and a compound carries its elements' errors in proportion.", "The states at the Fermi level are averaged over about 0.1 eV.", "A label such as Ta1 counts that element's sites, in the structure's order.", "The formation energy is relative to bcc Ta, diamond Ge and graphite.", "Our list of phases has no other structure of this formula, so none was compared."], "values": {"formation_energy_eV_per_atom": -0.552, "energy_above_hull_meV_per_atom": 61, "cohesive_energy_eV_per_atom": 7.83, "band_gap_eV": 0.0, "states_at_fermi_level_per_eV_per_atom": 0.34, "unenhanced_sommerfeld_coefficient_mJ_per_K2_per_mol_of_atoms": 0.81, "density_g_per_cm3": 14.2, "volume_Å3_per_atom": 13.71, "magnetic_order": "none", "formation_energy_with_spin_orbit_eV_per_atom": -0.555, "band_gap_with_spin_orbit_eV": 0.0, "states_at_fermi_level_with_spin_orbit_per_eV_per_atom": 0.34, "dimensions_of_bonding": 3, "is_polar": false, "nearest_neighbours_Å": {"Ta–C": 2.15, "Ta–Ge": 2.56}, "neighbours": {"Ta1": "4 C at 2.30 Å, 2 Ge at 2.97 Å and 12 Ta at 3.03 to 3.32 Å", "Ta2": "2 C at 2.16 Å (148° apart), 2 Ge at 2.56 Å and 10 Ta (4 at 2.99, 2 at 3.31 and 4 at 3.32 Å) [1 more Ge at 3.30 Å]", "Ta3": "3 C (1 at 2.15 and 2 at 2.19 Å), 2 Ge at 2.65 Å and 10 Ta at 2.94 to 3.31 Å", "Ge": "8 Ta (2 at 2.56, 4 at 2.65 and 2 at 2.97 Å)", "C": "6 Ta at 2.15 to 2.30 Å [CTa₆ octahedron, angles 85 to 98°]"}, "shortest_distances_of_other_pairs_Å": {"Ge–Ge": 3.31}, "lowest_mixture_of_other_formulas": [{"formula": "Ta6C5", "space_group": "P3_112", "share_of_atoms": 0.471, "formation_energy_eV_per_atom": -0.718, "structure_is_by_analogy": true}, {"formula": "Ta3GeC", "space_group": "Cmcm", "share_of_atoms": 0.286, "formation_energy_eV_per_atom": -0.569, "structure_is_by_analogy": true}, {"formula": "Ta10Ge6C", "space_group": "P-31m", "share_of_atoms": 0.243, "formation_energy_eV_per_atom": -0.458, "structure_is_by_analogy": true}], "energy_above_that_mixture_meV_per_atom": 61}, "structure": {"cell": {"a": 3.313, "b": 10.501, "c": 11.032}, "sites": [["Ta", "4a", 0, 0, 0], ["Ta", "4c", 0, 0.4202, 0.25], ["Ta", "8f", 0, 0.2647, 0.6089], ["Ge", "4c", 0, 0.1059, 0.25], ["C", "8f", 0, 0.3632, 0.062]], "relaxed_in": "r²SCAN", "before_relaxation": {"source": "a calculated one from the Alexandria database", "space_group": "Cmcm", "cell": {"a": 3.331, "b": 10.538, "c": 11.119}, "sites": [["Ta", "4a", 0, 0, 0], ["Ta", "4c", 0, 0.4204, 0.25], ["Ta", "8f", 0, 0.264, 0.6084], ["Ge", "4c", 0, 0.1068, 0.25], ["C", "8f", 0, 0.3636, 0.0618]]}}, "notes_on_the_results": {"notes": ["Through its 4 C, Ta1 shares edges with 4 Ta, and corners with 12 Ta (Ta–C–Ta 92 to 176°). Through its 2 C, Ta2 shares corners with 10 Ta (Ta–C–Ta 87 to 167°). Through its 3 C, Ta3 shares edges with 3 Ta, and corners with 9 Ta (Ta–C–Ta 87 to 176°). That count leaves out Ge.", "No lower state came from starting with parallel spins."]}, "run_times": {"relaxation_and_ground_state": ["The learned potential PET-MAD, first guess at the structure, which DFT may not use (14 atoms): 12 s on 4 vCPUs (AMD EPYC).", "r²SCAN single point, 2 runs (14 atoms): 13 s (192 k-points, light settings) and 21 s (80 k-points, spin-polarised) on 4 vCPUs (AMD EPYC).", "r²SCAN single point, 3 runs (14 atoms): from 8 s (192 k-points, spin-polarised, light settings) to 12 s (450 k-points) on 16 vCPUs (AMD EPYC), summing to 30 s.", "r²SCAN relaxation (14 atoms, 192 k-points, 6 steps): 21 s on 16 vCPUs (AMD EPYC).", "r²SCAN single point with band energies (14 atoms, 240 k-points, bands at 223 k-points): 17 s on 16 vCPUs (AMD EPYC).", "r²SCAN single point with density of states (14 atoms, 96 k-points, 768-point k-mesh for the density of states): 12 s on 16 vCPUs (AMD EPYC).", "r²SCAN+SOC single point with density of states (14 atoms, 96 k-points, 768-point k-mesh for the density of states): 40 s on 16 vCPUs (AMD EPYC).", "Together these used 35 vCPU-minutes."]}}